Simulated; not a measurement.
{"formula": "SrO", "space_group": "Fm-3m", "property": "relaxed structure and ground state", "method": {"name": "r²SCAN", "program": "ABINIT 10.8.3", "in_general": "The crystal is relaxed with density functional theory in ABINIT, a plane-wave PAW code, using r²SCAN, a meta-GGA functional, with spin. DFT starts from a learned potential's guess (PET-MAD or PET-OMat) where that lies near the starting structure, and from the starting structure too where the guess goes far. A few collinear magnetic orders are tried wherever a moment survives, and the relaxation keeps the starting symmetry unless such an order lowers it. All this is at 0 K, for perfectly ordered crystals, without zero-point energy, spin–orbit coupling, a Hubbard U or long-range dispersion forces. ABINIT's PAW files are the JTH set, which was made with PBE.", "caveats": ["With this program's PAW files, the formation energies of some oxides, nitrides and fluorides lay 0.04 to 0.07 eV per atom from another program's in tests."]}, "structure": {"cell": {"a": 5.157}, "sites": [["Sr", "4a", 0, 0, 0], ["O", "4b", 0.5, 0.5, 0.5]], "relaxed_in": "r²SCAN", "starting_structure": "a measured one from the Crystallography Open Database", "before_relaxation": {"space_group": "Fm-3m", "cell": {"a": 5.143}, "sites": [["Sr", "4a", 0, 0, 0], ["O", "4b", 0.5, 0.5, 0.5]]}}, "values": {"volume_Å3_per_atom": 17.15, "density_g_per_cm3": 5.02, "formation_energy_eV_per_atom": -2.979, "band_gap_eV": 3.8, "least_direct_gap_eV": 3.88, "magnetic_order": "none"}, "measured": ["Measured at 298 K: a = 5.161 Å (Verbraeken et al., Journal of Materials Chemistry, 2009; COD 7200689). The relaxed volume is 0.2% smaller.", "The calculation began from the structure of COD 7102430 (Hayward, Chemical Communications, 2004, doi:10.1039/b312792c)."], "notes_on_the_results": {"notes": ["Relaxed SrO: space group Fm-3m, 2 atoms in the primitive cell, 17.15 Å³ per atom, 5.02 g/cm³", "Neighbours: Sr has 6 O at 2.58 Å [SrO₆ octahedron]. O has 6 Sr at 2.58 Å. The shortest Sr–Sr distance is 3.65 Å.", "Formation energy: −2.979 eV per atom, from fcc Sr (space group Fm-3m, ferromagnetic in r²SCAN, unlike the real metal; the moments lower it by about 8 meV per atom) and O₂ molecules.", "Magnetism: no moments survive from a start with parallel spins.", "Band gap (r²SCAN): 3.80 eV, indirect, from Γ to X. The least direct gap is 3.88 eV, at X."]}, "run_times": {"this_calculation": ["ABINIT, r²SCAN single point, 2 runs (2 atoms): 27 s (8×8×8 k-mesh) and 40 s (5×5×5 k-mesh, spin-polarised, light settings) on 16 vCPUs (AMD EPYC).", "The learned potential PET-OMat, finite-difference Hessian to precondition DFT's relaxation (2 atoms): 9 s on 4 vCPUs (AMD EPYC).", "ABINIT, r²SCAN relaxation (2 atoms, 5×5×5 k-mesh, 2 steps): 41 s on 16 vCPUs (AMD EPYC).", "ABINIT, r²SCAN single point with band energies (2 atoms, 7×7×7 k-mesh, bands at 86 k-points): 31 s on 16 vCPUs (AMD EPYC).", "Together these used 38 vCPU-minutes."]}}